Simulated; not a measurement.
{"formula": "Zr2Ir2BiSb", "space_group": "Pm", "property": "spin–orbit splittings at the band edges", "method": {"name": "r²SCAN with spin–orbit coupling", "program": "dft", "known_error": "In our tests on 11 semiconductors with no atom heavier than tellurium, r²SCAN's split-off energies were typically 5% under the measured ones (in Carrier and Wei, arXiv:cond-mat/0403409), while its gaps are usually too narrow, and its spin splittings have had only one test against measurement (Sakano et al., arXiv:1205.3005)."}, "notes": ["The bands, and so the gap, were made self-consistent with spin–orbit coupling, with no atom moved.", "The remaining notes are on the crystal's structure and ground state.", "With spin–orbit coupling a gap in r²SCAN is usually too narrow, so it needn't be nearer the real one than the gap without."], "caution": "The crystal's structure or ground state is in some doubt; see the notes after the results.", "values": {"r²SCAN_gap_without_the_coupling_eV": 1.22, "r²SCAN_gap_with_the_coupling_eV": 1.07, "valence_top_at": "Γ", "conduction_bottom_at": "Γ", "valence_spin_splitting_meV": 0, "valence_spin_splitting_coefficient_α_eV_Å": "under 0.05", "conduction_spin_splitting_meV": 0, "conduction_spin_splitting_coefficient_α_eV_Å": "under 0.05"}, "structure": {"cell": {"a": 11.061, "b": 4.513, "c": 11.07, "beta": 109.48}, "sites": [["Zr", "1a", 0, 0, 0], ["Zr", "1a", 0.2472, 0, 0.7512], ["Zr", "1a", 0.497, 0, 0.5024], ["Zr", "1a", 0.7495, 0, 0.2562], ["Zr", "1b", 0.1233, 0.5, 0.3802], ["Zr", "1b", 0.3745, 0.5, 0.1274], ["Zr", "1b", 0.6215, 0.5, 0.8755], ["Zr", "1b", 0.8744, 0.5, 0.6274], ["Ir", "1a", 0.0022, 0, 0.7517], ["Ir", "1a", 0.2463, 0, 0.5057], ["Ir", "1a", 0.5036, 0, 0.2573], ["Ir", "1a", 0.7481, 0, 0.0019], ["Ir", "1b", 0.1249, 0.5, 0.1222], ["Ir", "1b", 0.3694, 0.5, 0.8732], ["Ir", "1b", 0.6179, 0.5, 0.623], ["Ir", "1b", 0.8745, 0.5, 0.3838], ["Bi", "1a", 0.2486, 0, 0.2531], ["Bi", "1a", 0.4981, 0, 0.0027], ["Bi", "1a", 0.7482, 0, 0.7512], ["Bi", "1b", 0.8744, 0.5, 0.1286], ["Sb", "1a", 0.9984, 0, 0.5034], ["Sb", "1b", 0.1238, 0.5, 0.8761], ["Sb", "1b", 0.3721, 0.5, 0.627], ["Sb", "1b", 0.6237, 0.5, 0.3787]], "relaxed_in": "r²SCAN", "starting_structure": "a calculated one from the Open Quantum Materials Database"}, "ground_state": {"method": "r²SCAN", "program": "dft", "energy_above_hull_meV_per_atom": 1, "magnetic_order": "none"}, "notes_on_the_results": {"notes": ["Without the coupling, the valence edge at Γ has three levels within 14 meV. With it, the second pair of levels there lies 11 meV lower than the first, and the third 550 meV lower. The closest fit to one threefold level has a split-off energy of 544 meV. That doesn't count as a value, since without the coupling another level lies 474 meV lower, and the coupling here may be strong enough to mingle the two.", "Without the coupling, the conduction edge isn't a threefold level that lies clear of the other bands, so it gets no split-off energy.", "Spins at the valence edge: the band's two branches lie within 1 meV of each other. Near Γ they have no splitting that is linear in k, or one with a coefficient under 0.05 eV Å. The fit gives about 0.037, which is too small to be resolved here.", "Spins at the conduction edge: the band's two branches lie within 1 meV of each other. Near Γ they have no splitting that is linear in k, or one with a coefficient under 0.05 eV Å. The fit gives about 0.032, which is too small to be resolved here.", "The remaining notes are on the crystal's structure and ground state.", "The ground state's band edges weren't searched for again with spin–orbit coupling, so its gap with that may be too wide.", "Spin–orbit coupling narrows the gap in r²SCAN little, if at all. In our tests on such compounds of Pb, Bi or Po, that gap was typically 20 to 30% narrower than HSE06's, which may itself be too wide."]}, "run_times": {"this_property": ["r²SCAN+SOC single point with band energies (24 atoms, 16 k-points, with a search for the band edges over many further k-points): 4.6 min on 16 vCPUs (AMD EPYC)."]}}